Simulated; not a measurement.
{"material": "amorphous Si oxynitride with 20% N", "nominal_atomic_percent": {"N": 12.9, "O": 51.61, "Si": 35.48}, "how_its_cells_were_made": "The learned potential PET-MAD-S 1.6 cooled 6 melts of about 99 atoms (starting temperature 4000 to 4400 K) at 87 to 96 K/ps, with its pressure corrected to DFT's, to 45% of their starting temperature, and then to 300 K in a few ps. VASP, in r²SCAN+rVV10 without spin, then relaxed each glass's atoms and volume at 0 K. Springs kept the hot anions from pairing. So fast a quench leaves more disorder than a real glass has, and the composition may really crystallise or unmix.", "cell": "Number 1 of 6. One cell's values scatter about the glass's.", "atoms_in_the_cell": {"N": 12, "O": 50, "Si": 34}, "structure": {"method": "A learned potential's quench, last relaxed in r²SCAN+rVV10 by our DFT code.", "cubic_cell_side_angstrom": 10.748, "positions_angstrom": {"N": [[2.72, 6.33, 6.11], [5.77, 7.72, 10.73], [2.87, 8.23, 10.7], [6.78, 3.49, 8.16], [9.66, 4.29, 7.76], [4.39, 8.3, 2.43], [0.61, 10.58, 8.23], [8.72, 4.12, 0.36], [4.45, 7.64, 8.28], [0.55, 2.16, 6.44], [0.1, 2.41, 9.36], [4.68, 1.01, 5.05]], "O": [[5.87, 0.78, 2.52], [2.85, 10.38, 4.14], [1.57, 8.23, 4.4], [0.85, 10.4, 2.78], [6.06, 7.0, 4.26], [3.82, 6.01, 1.13], [7.07, 5.77, 1.7], [2.13, 8.38, 7.9], [9.27, 10.72, 1.93], [0.09, 6.32, 4.88], [7.12, 8.36, 2.29], [3.07, 3.48, 5.91], [5.93, 9.56, 4.3], [5.96, 2.83, 0.89], [5.54, 3.07, 6.13], [7.97, 7.64, 5.96], [3.52, 1.74, 1.81], [8.45, 10.09, 6.71], [4.29, 4.81, 7.84], [4.48, 1.98, 8.46], [3.93, 8.97, 6.0], [10.44, 2.26, 1.34], [0.25, 8.48, 1.37], [2.43, 1.26, 9.83], [0.56, 10.34, 5.46], [8.34, 1.85, 10.51], [0.43, 8.05, 9.67], [1.73, 2.34, 3.85], [3.9, 10.12, 8.86], [10.45, 3.93, 4.51], [8.28, 5.43, 4.69], [9.69, 5.56, 2.52], [2.26, 5.92, 3.38], [6.42, 0.79, 7.31], [8.57, 2.0, 6.78], [9.97, 8.27, 7.51], [4.18, 3.32, 3.66], [2.28, 3.95, 1.79], [8.04, 2.36, 2.34], [6.31, 5.62, 6.38], [7.27, 8.36, 8.39], [0.4, 10.72, 0.1], [6.46, 5.94, 8.93], [4.93, 0.67, 10.74], [1.27, 6.22, 0.85], [1.63, 4.33, 7.83], [7.36, 0.88, 4.77], [2.69, 0.46, 6.66], [10.02, 1.53, 3.95], [8.61, 7.03, 0.43]], "Si": [[3.63, 10.52, 5.52], [1.38, 9.79, 4.15], [6.02, 7.49, 9.05], [5.76, 2.25, 7.54], [1.22, 7.74, 0.3], [2.43, 5.55, 1.8], [7.57, 2.86, 0.84], [1.06, 0.54, 6.7], [9.79, 5.34, 4.13], [10.69, 10.06, 1.5], [9.76, 2.76, 10.65], [5.92, 4.96, 7.79], [3.44, 7.71, 6.86], [5.97, 0.4, 4.08], [7.15, 6.43, 5.28], [3.94, 0.85, 9.49], [8.37, 3.35, 7.62], [8.66, 5.56, 1.25], [5.78, 8.29, 3.28], [7.09, 7.32, 1.06], [5.06, 1.53, 1.36], [1.67, 6.66, 4.68], [7.72, 0.7, 6.34], [2.86, 2.84, 2.78], [4.3, 2.7, 5.15], [8.38, 8.56, 7.2], [0.34, 2.49, 4.72], [0.88, 0.88, 9.61], [4.25, 7.61, 0.96], [0.48, 8.86, 8.3], [9.43, 1.53, 2.45], [0.3, 3.34, 7.81], [2.92, 4.73, 6.93], [3.37, 8.65, 9.15]]}}, "density": {"method": "The volume that VASP's r²SCAN+rVV10 gave after the learned potential's quench.", "known_error": "It was 4% from the measured density (root mean square) in 45 oxide glasses and dense films.", "g_per_cm3": 2.57}, "thermal_conductivity": {"method": "Calculated by the harmonic theory of Allen and Feldman, in r²SCAN+rVV10 without spin, by our plane-wave PAW DFT code. That relaxed the cell's atoms again at its volume, to 0.003 eV/Å, and found its force constants by perturbation theory, at 500 eV and Γ. They were interpolated to 4×4×4 wavevectors, with the long-ranged forces of the Born charges. A mode's diffusivity sums its couplings to the others by the heat flux, and we gave that sum's delta function a Gaussian's standard deviation of 1.7 meV, which is four spacings of the lower half of the modes. The modes have Bose–Einstein statistics, and the structure is frozen at every temperature. Anharmonicity, the long free paths of sound waves, any electrons' heat and a film's interfaces are left out.", "known_error": "It usually reads low, and it failed its check on films. For about 55 bulk oxide glasses at room temperature, it gave a median 0.8 of the measured value, and 0.65 to 1.1 for eight in ten. About a quarter of those were measured as diffusivities, which we multiplied by our own heat capacities. For 19 oxide and nitride films the median was 0.8 too, but that range was 0.5 to 1.6, and it predicted the changes between one laboratory's films no better than assuming none. In–Zn and In–Ga–Zn oxides read 0.45 to 0.75, and no oxide of Hf or Zr could be checked. Other temperatures are nearly unchecked, and the cold values can be much lower still, as Si₃N₄'s was at 100 K.", "at_300_k_w_per_m_k": 0.943, "along_x_y_and_z_at_300_k_w_per_m_k": [0.928, 0.958, 0.943], "by_temperature_w_per_m_k": {"100 K": 0.416, "150 K": 0.612, "200 K": 0.755, "250 K": 0.861, "300 K": 0.943, "400 K": 1.06, "500 K": 1.13, "600 K": 1.18}}, "dielectric_response": {"method": "Perturbation theory in r²SCAN+rVV10 by our DFT code, on a shifted 2×2×2 mesh, with the ions' part from the harmonic modes at Γ. One soft mode can dominate that part in a cell.", "known_error": "These weren't themselves checked against measurements. In 356 oxide cells both constants were a median 2% above those of a method in VASP, whose static constant erred by about 25% against measured oxides. That one was 1.6 to 1.8 times too high for five of nine films with much La or Zr, and only 0.4 to 0.6 of the four highest measured constants, those of Nb₂O₅, SrTa₂O₆, LaLuO₃ and a bismuth borate.", "electronic_dielectric_constant": 2.6, "static_dielectric_constant": 4.95, "mean_born_charges_e": {"N": -1.99, "O": -1.7, "Si": 3.2}}, "run_times": ["r²SCAN+rVV10 relaxation, perturbation theory with a field and Allen–Feldman sums in our DFT code (96 atoms): 370 s on 16 vCPUs (AMD EPYC)."]}